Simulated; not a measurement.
{"formula": "CuNiRhF6", "space_group": "P4_2nm", "property": "lattice thermal conductivity", "of": {"temperature_K": 300}, "method": {"name": "harmonic phonons by finite displacements in r²SCAN+U", "program": "Our DFT code for the forces and phonopy 4.13 for the interpolation, with our own scripts for the force constants and sums", "known_error": "In our tests of r²SCAN, 11 of 136 crystals with a measured structure had an imaginary mode, and in 7 crystals whose lowest mode was at 20i to 73i cm⁻¹, VASP's lay within 9 cm⁻¹ of it."}, "notes": ["The remaining notes are on the crystal's structure and ground state.", "r²SCAN+U can choose the wrong magnetic order, or give one to a crystal that really has none."], "caution": "Some of these results are doubtful; see the notes after them.", "values": {"conductivity_W_per_m_K": null}, "structure": {"cell": {"a": 4.704, "c": 9.607}, "sites": [["Cu", "2a", 0, 0, 0], ["Ni", "2a", 0, 0, 0.3334], ["Rh", "2a", 0, 0, 0.667], ["F", "4c", 0.1939, 0.1939, 0.5005], ["F", "4c", 0.197, 0.197, 0.1717], ["F", "4c", 0.2007, 0.2007, 0.8299]], "relaxed_in": "r²SCAN+U (U = 2.4 eV on Ni)", "starting_structure": "a calculated one from the Alexandria database"}, "ground_state": {"method": "r²SCAN+U", "program": "our DFT code", "energy_above_hull_meV_per_atom": 100, "magnetic_order": "ferrimagnetic"}, "notes_on_the_results": {"notes": ["No conductivity was calculated, since the Boltzmann equation needs every phonon to be real.", "With so small a gap the electrons are smeared by 0.15 eV, as a metal's are, which can put some of them across it.", "There are imaginary modes at 6 of the 6 wavevectors that were calculated. The lowest calculated mode is 174i cm⁻¹ at Γ. It has 99% of its kinetic energy on F, and moves the atoms mostly along c. F moves furthest. So the crystal would distort at 0 K, unless zero-point motion prevents it. Heat can make such a structure stable, which harmonic phonons can't show.", "The remaining notes are on the crystal's structure and ground state.", "The crystal has moments on Cu, which has no U, and in our tests on such compounds so narrow a gap in r²SCAN+U was typically a seventh of HSE06's."]}, "run_times": {"this_property": ["Our DFT code, r²SCAN+U single point, 74 runs (spin-polarised): from 30 s (18 atoms, 256 k-points) to 3.3 min (36 atoms, 128 k-points) on 16 vCPUs (AMD EPYC), summing to 2.8 h.", "phonopy, phonon spectrum and thermal properties from given force constants (18 atoms): 2 s on 4 vCPUs (AMD EPYC).", "phonopy, phonon density of states from given force constants (18 atoms): 2 s on 4 vCPUs (AMD EPYC).", "Together these used 45 vCPU-hours."]}}